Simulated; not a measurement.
{"formula": "Fe3Rh2", "space_group": "R-3m", "property": "band gap", "method": {"name": "HSE06, without phonons or spin–orbit coupling", "program": "dft", "known_error": "In our tests HSE06 closed several narrow gaps, of up to 0.3 eV, and an optical one of 0.75 eV. A zero can also be false where the real crystal has a lower symmetry."}, "notes": ["The remaining notes are on the crystal's structure and ground state.", "r²SCAN puts the magnetic metals Cr, Fe and Co too low in energy beside many of their compounds, so one that has been made can seem unstable, most of all where that element is among its competing phases.", "r²SCAN can give a metal moments that are too large, or that the real one lacks, and can choose the wrong order."], "caution": "The crystal's structure or ground state is in some doubt; see the notes after the results.", "structure": {"cell": {"a": 4.178, "c": 12.983}, "sites": [["Fe", "3a", 0, 0, 0], ["Fe", "6c", 0, 0, 0.1971], ["Rh", "6c", 0, 0, 0.3971]], "relaxed_in": "r²SCAN", "starting_structure": "a calculated one from the Alexandria database"}, "values": {"band_gap_eV": 0.0}, "ground_state": {"method": "r²SCAN", "program": "dft", "energy_above_hull_meV_per_atom": 60, "band_gap_eV": 0.0, "magnetic_order": "ferromagnetic"}, "notes_on_the_results": {"notes": ["Neither spin has a gap at the Fermi level in HSE06.", "The remaining notes are on the crystal's structure and ground state.", "Another structure of this formula, one from Alexandria in space group I4/mmm, lies 47 meV per atom below the crystal.", "The ground state leaves out spin–orbit coupling, which is strong on Rh, and can change or remove the moments, and with them the order and any gap."]}, "run_times": {"this_property": ["HSE06 single point with band energies (5 atoms, 245 k-points, bands at 9 k-points, spin-polarised): 53 s on 16 vCPUs (Intel Xeon).", "HSE06 single point (5 atoms, 245 k-points, spin-polarised): 18 s on 16 vCPUs (Intel Xeon).", "Together these used 19 vCPU-minutes."]}}